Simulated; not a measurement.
{"formula": "ZnS", "space_group": "R3m", "property": "effective masses", "method": {"name": "r²SCAN without spin–orbit coupling or phonons, as the bare bands' conductivity masses, averaged over each edge's carriers at 300 K", "program": "The DFT code and BoltzTraP2 26.3.1", "known_error": "In our tests against HSE06 with spin–orbit coupling, r²SCAN's mean masses were 8% off for the electrons of 12 semiconductors and 13% off for the holes of nine, which were mostly too light."}, "notes": ["A carrier's mass is the harmonic mean over directions.", "The distance to the next band is the least at one k-point, among the states within 0.1 eV of the edge.", "Spin–orbit coupling splits a degenerate valence top, and can make the holes' density-of-states mass lighter.", "The remaining notes are on the crystal's structure and ground state.", "A crystal with this formula and space group has been made, but this one began from another, predicted structure, and needn't have the same arrangement of atoms.", "The gap in r²SCAN is typically 20 to 30% too narrow, by our tests."], "structure": {"cell": {"a": 3.81, "c": 74.739}, "sites": [["Zn", "3a", 0, 0, 0], ["Zn", "3a", 0, 0, 0.0834], ["Zn", "3a", 0, 0, 0.2083], ["Zn", "3a", 0, 0, 0.2917], ["Zn", "3a", 0, 0, 0.4584], ["Zn", "3a", 0, 0, 0.5833], ["Zn", "3a", 0, 0, 0.7084], ["Zn", "3a", 0, 0, 0.8333], ["S", "3a", 0, 0, 0.0312], ["S", "3a", 0, 0, 0.1146], ["S", "3a", 0, 0, 0.2395], ["S", "3a", 0, 0, 0.3229], ["S", "3a", 0, 0, 0.4896], ["S", "3a", 0, 0, 0.6146], ["S", "3a", 0, 0, 0.7396], ["S", "3a", 0, 0, 0.8646]], "relaxed_in": "r²SCAN", "starting_structure": "a calculated one from the Materials Project"}, "values": {"electron_mass_mₑ": 0.21, "electron_masses_by_direction_mₑ": {"in the ab plane": 0.21, "along c": 0.2}, "electron_density_of_states_mass_mₑ": 0.2, "effective_density_of_conduction_states_at_300_K_per_cm3": 2.2e+18, "conduction_bottom_at": "Γ", "distance_to_the_next_conduction_band_eV": 0.46, "hole_mass_mₑ": 1.1, "hole_masses_by_direction_mₑ": {"in the ab plane": 1.0, "along c": 1.5}, "hole_density_of_states_mass_mₑ": 1.9, "effective_density_of_valence_states_at_300_K_per_cm3": 6.5e+19, "valence_top_at": "Γ", "distance_to_the_next_valence_band_eV": 0.0}, "measured": ["Measured on ZnS (hexagonal (C6v)): electron mass 0.28 m_e (single crystal).", "Measured on ZnS (wurtzite, P63mc): electron mass 0.28 m_e (in the basal plane).", "Measured on ZnS (wurtzite, P63mc): electron mass 0.28 m_e (along c).", "Measured on ZnS (phase not stated): electron mass 0.28 m_e (at Γ).", "Measured on ZnS (wurtzite, P63mc): electron mass 0.27 m_e (in the basal plane).", "Measured on ZnS (phase not stated): hole mass 0.58 m_e.", "Measured on ZnS (wurtzite, P63mc): hole mass 0.49 m_e (in the basal plane, top valence band (Γ9)).", "Measured on ZnS (wurtzite, P63mc): hole mass 1.4 m_e (along c).", "Measured on ZnS (phase not stated): hole mass 0.57 m_e (average weighted mass).", "Measured on ZnS (P63mc): hole mass 0.49 m_e (in the basal plane, top).", "Measured on ZnS (hexagonal): hole mass 1.4 m_e (along c, heavy hole).", "Measured on ZnS (phase not stated): hole mass 0.57 m_e (weighted average).", "Measured on ZnS (wurtzite, P63mc): hole mass 0.49 m_e (in the basal plane, 298 K).", "Measured on ZnS (wurtzite, P63mc): hole mass 1.4 m_e (along c, A valence band)."], "ground_state": {"method": "r²SCAN", "program": "dft", "energy_above_hull_meV_per_atom": 0, "magnetic_order": "none"}, "notes_on_the_results": {"notes": ["Two bands meet at the valence top, to within 5 meV."]}, "run_times": {"this_property": ["r²SCAN single point with band energies (16 atoms, 49 k-points, bands at 30 k-points): 38 s on 4 vCPUs (Intel Xeon).", "r²SCAN single point with band energies, 5 runs (16 atoms, 49 k-points): from 15 s (bands at 99 k-points) to 47 s (bands at 320 k-points) on 16 vCPUs (Intel Xeon), summing to 2.5 min.", "BoltzTraP2, band interpolation and Boltzmann transport (16 atoms, 13 bands, 265 irreducible k-points): 14 s on 4 vCPUs (AMD EPYC).", "Together these used 43 vCPU-minutes."]}}